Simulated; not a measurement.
{"material": "amorphous C₆₅H₂₂Si₁₃ at 2.106 g/cm³", "nominal_atomic_percent": {"C": 65.0, "H": 22.0, "Si": 13.0}, "how_its_cells_were_made": "Learned potentials (NEPs) cooled 6 melts of about 118 atoms (starting temperature 3900 to 4000 K) at 8.8 to 35 K/ps, at the stated density. Of several coolings of each, the amorphous one of lowest energy was annealed by the learned potential PET-MAD. The amorphous ones were 5 from NEP89. VASP, in r²SCAN+rVV10 without spin, then relaxed each glass's atoms at 0 K. Springs hindered gas molecules from forming while it was hot. The density is an input. So fast a quench leaves far more dangling bonds than a real film has, and the composition may really crystallise or unmix.", "remarks": ["Some of these results are doubtful; see the notes after them."], "cells": 5, "density": {"method": "It's an input.", "g_per_cm3": 2.11}, "pressure": {"method": "The static pressure at that density, in r²SCAN+rVV10 by our DFT code.", "known_error": "It was within 1.5 GPa of VASP's in 19 films. It depends on the quench, and isn't a prediction of a deposited film's stress.", "gpa": 1.1}, "thermal_conductivity": {"method": "Calculated by the harmonic theory of Allen and Feldman, in r²SCAN+rVV10 without spin, by our plane-wave PAW DFT code. That relaxed each cell's atoms again at its volume, to 0.003 eV/Å, and found its force constants by perturbation theory, at 500 eV and the k-point (¼, ¼, ¼). They were interpolated to 4×4×4 wavevectors. The long-ranged forces of the Born charges are left out in every cell, where the filled and empty levels at that k-point, which may be a defect's, lie within 0.5 eV, and the levels there are smeared by 0.05 eV. A mode's diffusivity sums its couplings to the others by the heat flux, and we gave that sum's delta function a Gaussian's standard deviation of 2.2 to 2.3 meV, which is four spacings of the lower half of the modes. The modes have Bose–Einstein statistics, and the structure is frozen at every temperature. Anharmonicity, the long free paths of sound waves, any electrons' heat and a film's interfaces are left out.", "known_error": "It failed its check, and can read far too low. For 17 films of silicon nitride, silicon and carbon at room temperature, it gave a median 0.7 of the measured value, and 0.4 to 1.0 for eight in ten. It told them apart no better than one constant does. Hydrogenated silicon came out at a third of the measured value, and a bulk diamond-like carbon at under a tenth. Three carbon films read 0.8 to 1.5 at room temperature, and 0.4 to 0.9 at 100 K.", "numerical_tests": "In tests on ten networks' cells, more k-points moved the value at 300 K by 1% or less, and the Born charges' forces by up to 3%. Twice the atoms raised silicon's by 11%. VASP's force constants, with our own sum, agreed within about 1% in one cell.", "cautions": ["Some of these results are doubtful; see the notes after them."], "at_300_k_w_per_m_k": 1.01, "its_standard_error_over_the_cells": 0.03, "by_cell_at_300_k_w_per_m_k": {"1": 1.03, "2": 0.987, "3": 0.939, "4": 1.11, "5": 0.969}, "thermal_diffusivity_at_300_k_mm2_per_s": 0.564, "by_temperature_w_per_m_k": {"100 K": 0.364, "150 K": 0.576, "200 K": 0.752, "250 K": 0.894, "300 K": 1.01, "400 K": 1.17, "500 K": 1.27, "600 K": 1.34}, "notes_on_the_results": {"cautions": ["In cells 1, 2, 3 and 4, halving or doubling the Gaussian changes the value at 100 K by 11 to 13%."]}}, "minimum_thermal_conductivity": {"method": "Cahill and Pohl's formula, for comparison, with the speeds of sound from Voigt's averages of VASP's r²SCAN+rVV10 elastic constants. For those a learned potential proposed how the ions follow a strain.", "known_error": "For 17 films, the value at 300 K was a median 0.75 of the measured one, and 0.55 to 1.5 for eight in ten. It told them apart no better than one constant does.", "longitudinal_and_transverse_speeds_km_per_s": [9.61, 5.54], "at_300_k_w_per_m_k": 1.7, "at_high_temperature_w_per_m_k": 2.6}, "thermodynamics": {"method": "Our harmonic sums over the same r²SCAN+rVV10 modes of our DFT code, at constant volume.", "known_error": "They weren't checked against measurements. They leave out anharmonicity, expansion, the glass transition and the configurational entropy.", "heat_capacity_j_per_g_k": {"100 K": 0.204, "150 K": 0.371, "200 K": 0.539, "250 K": 0.699, "300 K": 0.848, "400 K": 1.1, "500 K": 1.3, "600 K": 1.45}, "vibrational_entropy_at_300_k_j_per_k_and_mole_of_atoms": 7.3, "zero_point_energy_mev_per_atom": 177.0}, "vibrations": {"method": "Our sums over the same harmonic r²SCAN+rVV10 modes and Allen–Feldman diffusivities of our DFT code, with the cells pooled. A participation ratio is 1 where all atoms share a mode's energy equally.", "known_error": "They weren't checked against measurements. In four cells of various glasses, VASP's wavenumbers agreed within about 5 cm⁻¹ (root mean square). So small a cell describes the lowest band poorly, and overstates a localised mode's participation ratio.", "columns": ["per cent of the modes", "their mean diffusivity in mm²/s", "per cent of the conductivity at 300 K", "their mean participation ratio at Γ"], "by_wavenumber_per_cm": {"0 to 200": [6.8, 0.98, 28.9, 0.24], "200 to 400": [14.3, 0.662, 35.7, 0.32], "400 to 600": [14.4, 0.497, 20.4, 0.36], "600 to 800": [14.8, 0.365, 10.4, 0.33], "800 to 1000": [11.3, 0.233, 3.1, 0.21], "1000 to 1200": [10.2, 0.157, 1.1, 0.18], "1200 to 1400": [11.8, 0.092, 0.4, 0.16], "1400 to 1600": [8.3, 0.044, 0.1, 0.1], "1600 to 1800": [0.8, 0.016, 0.0, 0.04], "2000 to 2200": [0.5, 0.0, 0.0, 0.01], "2200 to 2400": [0.3, 0.0, 0.0, 0.01], "2400 to 2600": [0.1, 0.0, 0.0, 0.01], "2800 to 3000": [1.7, 0.001, 0.0, 0.01], "3000 to 3200": [3.9, 0.001, 0.0, 0.01], "3200 to 3400": [0.9, 0.001, 0.0, 0.01]}}, "notes_on_the_results": {"remarks": ["1 of the 6 melts ended with crystallites or stacked layers, and is left out."]}, "run_times": ["r²SCAN+rVV10 relaxation, perturbation theory and Allen–Feldman sums in our DFT code, 5 runs (117 to 120 atoms): 513 to 564 s each on 16 vCPUs (AMD EPYC)."]}